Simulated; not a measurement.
{"material": "amorphous SiO₂/largely crystalline HfO₂ with an oxide layer of 75% Zr and 25% Mg", "family": "dipole layers between amorphous silica and largely crystalline hafnia", "design": {"dopant": "Mg", "codopant": "Zr", "share": 75}, "added_cations_1e14_per_cm2": {"Mg": 1.81, "Zr": 5.44}, "method": "Learned potentials made this structure. NEP89 quenched the two films, and PET-MAD relaxed them, and then, with every mass set to 25 u, melted the middle of the stack at 5000 K, held it at 3200 K for 4.5 ps, cooled it to 1400 K in 9 ps and then to 100 K, and relaxed it. r²SCAN at 500 eV (PAW, Γ point, dipole correction) then relaxed it for up to 12 steps, towards 0.12 eV/Å. Atoms tagged 0 stayed where the potentials put them, and those tagged 2 moved as one body. The undoped stacks' and crystalline oxides' values were calculated beforehand in the DFT code, with the same PAW files. A threshold shift is the vacuum step of a blank, which is the same stack with a layer of HfO₂, less this stack's.", "check_against_measurements": "This method missed its check: for six elements, differences between mean shifts were 0.32 V off, where 0.25 was allowed and predicting no change gives 0.44. That supports a large change's direction, and not its size. The other quantities are unchecked. No measured shift was compared for Zr.", "limits": "There is no silicon channel, gate metal or fixed charge, and the layer was put at the interface by hand. The potentials have no explicit long-range electrostatics. PET-MAD's energies favour large dipoles more than r²SCAN's do, so it probably exaggerates differences between layers. The slab's free faces can set its gap. The melt's height is fixed by an assumed volume for each oxide, which the added thickness mostly repeats.", "note": "This is one small glass. Its step scatters from glass to glass by 0.6 to 1.2 V, depending on the layer, so only the mean of many is a prediction. A state's shares are as the DFT code divides it among the atoms, and another division would give other shares.", "zero_of_the_shifts": "The blank only adds HfO₂ to HfO₂, which should shift nothing, yet its vacuum step lies 0.26 ± 0.05 V from that of the stack with no layer, for an unknown cause. So the zero of these shifts is unsure by about that much, and those from the blank were mostly more negative than the measured ones. This layer's mean shift is negative from the blank and positive from the stack with no layer, so the calculation doesn't show which way it moves a threshold.", "threshold_shift_of_all_cells_V": {"mean": -0.092, "standard_error": 0.061, "cells": 128, "mean_from_the_stack_with_no_layer": 0.173}, "r2SCAN": {"vacuum_step_hafnia_less_silica_eV": -1.853, "slab_gap_eV": 3.873, "highest_filled_state_shares": {"O": 0.94, "Si": 0.0, "Hf": 0.04, "Zr": 0.01, "Mg": 0.01}, "lowest_empty_state_shares": {"O": 0.4, "Si": 0.0, "Hf": 0.6, "Zr": 0.0, "Mg": 0.0}, "threshold_shift_V": 1.057, "largest_force_left_eV_per_angstrom": 0.105, "dopants": {"Mg": {"effective_coordination_number": 4.22, "oxygen_bond_angstrom": 2.02, "share_of_its_oxygens_on_Si": 0.11, "share_of_its_oxygens_on_Hf": 0.89}, "Zr": {"effective_coordination_number": 5.28, "oxygen_bond_angstrom": 2.091, "share_of_its_oxygens_on_Si": 0.38, "share_of_its_oxygens_on_Hf": 0.5}}, "Si_O_Si_bridges": 43, "oxygens_on_one_Si": 10, "O_O_bonds": 0}, "structure_from_the_learned_potentials": {"cell_angstrom": [10.5, 10.5, 29.0], "elements": "O Si O O Si O O O Si O O O Si Si O O Si O O Si Si Si O O O O O O O Si Si O O Si O Si Si O Si O O O O O O O Si O O Si O Si O Si O Si O O O Si O O O Si O O Si Si O O O O O O Hf O O Hf O Hf O Hf O O Hf O O O O O O Hf O O Hf Hf O O Hf O Hf O O O O O O Hf Hf Hf O Hf O Hf Hf O Hf O O O O Hf O O O Hf Hf O O Hf O O O Hf O O Hf O O O Hf O O O O O O Zr O O Zr O Mg O Zr O Zr O O O O Zr Mg Zr O O", "tags": "1110100111100111100000000110110111001101000010001111101001101001000010112221222212112121221121211111221121111122211211221122122112221211122212211111111111111111111111", "positions_angstrom": [[1.479, 2.563, 14.94], [0.037, 2.042, 15.413], [5.918, 6.067, 9.224], [5.727, 4.44, 7.389], [6.13, 7.985, 11.049], [9.86, 3.636, 5.989], [4.069, 10.345, 7.728], [7.525, 7.639, 10.264], [0.597, 1.725, 11.78], [6.768, 3.656, 9.565], [6.264, 6.904, 12.258], [3.89, 1.062, 5.386], [5.192, 7.603, 6.174], [5.97, 0.633, 10.997], [0.995, 5.093, 10.357], [3.179, 5.885, 9.263], [1.608, 6.268, 9.425], [2.062, 2.992, 5.738], [9.553, 6.292, 6.147], [6.739, 4.906, 8.547], [4.602, 10.347, 6.183], [10.162, 10.208, 6.615], [0.714, 2.523, 7.926], [4.682, 3.587, 5.301], [3.867, 2.398, 7.644], [10.125, 0.71, 12.566], [2.138, 1.661, 12.269], [0.279, 1.008, 5.818], [9.019, 2.391, 9.522], [8.477, 8.648, 9.459], [3.622, 2.554, 6.024], [1.503, 7.672, 10.268], [4.653, 0.96, 11.902], [9.458, 9.765, 12.224], [6.201, 0.14, 6.35], [4.479, 6.776, 9.017], [1.711, 8.379, 11.744], [0.645, 1.205, 10.257], [4.22, 1.172, 8.67], [3.124, 1.166, 9.837], [7.399, 4.626, 5.413], [4.439, 8.884, 5.476], [8.222, 4.952, 7.86], [5.248, 6.187, 5.379], [5.636, 1.002, 9.432], [1.017, 6.368, 7.855], [5.783, 4.693, 5.797], [9.318, 7.638, 8.483], [9.78, 5.812, 12.193], [0.489, 4.742, 11.881], [2.594, 9.706, 11.545], [3.133, 0.729, 11.402], [9.318, 2.702, 14.586], [8.778, 4.847, 6.314], [6.262, 9.58, 11.344], [7.301, 9.563, 6.853], [8.658, 9.953, 6.074], [0.024, 3.208, 11.846], [2.158, 7.444, 12.955], [10.303, 7.266, 7.239], [7.236, 1.581, 11.3], [10.142, 0.188, 8.169], [4.367, 7.405, 7.544], [7.82, 2.916, 10.55], [7.586, 9.566, 8.456], [0.325, 8.695, 6.585], [10.347, 1.604, 8.937], [0.586, 2.57, 6.31], [7.941, 4.024, 11.736], [6.732, 8.081, 6.45], [9.127, 9.597, 10.618], [4.718, 7.882, 10.208], [8.814, 9.44, 21.684], [5.315, 6.717, 21.884], [1.815, 8.191, 23.269], [5.943, 8.102, 17.925], [3.556, 1.796, 23.693], [0.061, 0.355, 22.163], [5.308, 4.188, 21.687], [0.061, 5.604, 22.17], [8.762, 5.045, 17.813], [5.317, 8.191, 23.274], [3.576, 5.454, 19.801], [3.498, 2.934, 19.953], [7.062, 0.353, 22.17], [3.552, 8.234, 19.533], [7.06, 1.793, 23.698], [2.561, 3.146, 17.638], [0.065, 9.486, 23.636], [1.812, 6.717, 21.881], [5.781, 5.332, 17.714], [9.058, 4.002, 19.568], [1.811, 1.467, 21.877], [1.327, 8.263, 18.048], [8.809, 2.94, 23.274], [1.931, 9.482, 19.551], [3.591, 0.202, 20.064], [3.304, 9.965, 15.911], [6.982, 1.041, 17.735], [0.394, 8.034, 15.578], [1.809, 2.939, 23.27], [7.068, 9.487, 23.646], [1.555, 5.515, 17.794], [8.753, 10.381, 17.964], [3.564, 7.047, 23.693], [5.534, 2.491, 18.507], [8.435, 2.241, 18.824], [5.207, 4.211, 19.49], [10.278, 1.27, 18.195], [4.931, 9.083, 16.331], [0.061, 1.792, 23.694], [3.562, 5.604, 22.168], [8.814, 6.718, 21.882], [3.635, 1.586, 18.489], [1.839, 4.171, 19.444], [8.811, 1.47, 21.881], [7.802, 8.558, 15.043], [5.961, 7.767, 15.007], [3.567, 9.489, 23.645], [0.066, 7.045, 23.698], [6.8, 10.095, 16.081], [8.656, 9.265, 19.654], [5.32, 9.438, 21.688], [5.312, 1.466, 21.884], [7.109, 5.086, 19.959], [8.816, 8.191, 23.271], [7.062, 5.602, 22.172], [0.111, 5.259, 20.08], [7.045, 7.946, 20.052], [3.562, 0.353, 22.167], [7.052, 4.235, 23.648], [1.818, 9.438, 21.684], [0.326, 2.78, 19.507], [5.309, 2.941, 23.273], [6.974, 0.061, 19.921], [10.486, 10.354, 19.979], [5.36, 9.15, 19.596], [8.803, 4.19, 21.69], [7.066, 7.043, 23.699], [1.809, 4.188, 21.687], [7.366, 6.695, 18.414], [0.054, 4.235, 23.644], [3.558, 4.238, 23.645], [9.293, 7.529, 18.916], [10.275, 2.905, 16.856], [0.152, 5.434, 15.589], [0.181, 8.663, 12.4], [0.389, 6.771, 13.856], [8.355, 9.528, 13.357], [8.763, 7.021, 14.024], [8.405, 3.903, 15.919], [3.931, 7.227, 16.583], [2.982, 6.865, 18.271], [1.364, 5.015, 13.21], [5.194, 5.894, 15.816], [1.793, 0.514, 18.208], [7.747, 5.678, 12.849], [3.698, 4.747, 15.374], [7.228, 2.491, 16.422], [5.068, 0.033, 17.976], [7.055, 4.986, 14.741], [10.405, 6.879, 17.186], [1.46, 9.605, 16.24], [1.889, 4.216, 15.955], [0.069, 0.56, 16.074], [8.312, 7.362, 16.644]]}, "structure_after_r2SCAN": {"cell_angstrom": [10.5, 10.5, 29.0], "elements": "O Si O O Si O O O Si O O O Si Si O O Si O O Si Si Si O O O O O O O Si Si O O Si O Si Si O Si O O O O O O O Si O O Si O Si O Si O Si O O O Si O O O Si O O Si Si O O O O O O Hf O O Hf O Hf O Hf O O Hf O O O O O O Hf O O Hf Hf O O Hf O Hf O O O O O O Hf Hf Hf O Hf O Hf Hf O Hf O O O O Hf O O O Hf Hf O O Hf O O O Hf O O Hf O O O Hf O O O O O O Zr O O Zr O Mg O Zr O Zr O O O O Zr Mg Zr O O", "tags": "1110100111100111100000000110110111001101000010001111101001101001000010112221222212112121221121211111221121111122211211221122122112221211122212211111111111111111111111", "positions_angstrom": [[1.474, 2.621, 14.654], [0.017, 2.144, 15.119], [5.935, 6.083, 9.23], [5.727, 4.44, 7.389], [6.105, 8.03, 11.007], [9.86, 3.636, 5.989], [4.069, 10.345, 7.728], [7.565, 7.663, 10.324], [0.682, 1.767, 11.736], [6.749, 3.635, 9.537], [6.138, 6.925, 12.186], [3.89, 1.062, 5.386], [5.192, 7.603, 6.174], [6.006, 0.674, 10.974], [1.071, 5.117, 10.354], [3.2, 5.871, 9.258], [1.638, 6.284, 9.395], [2.062, 2.992, 5.738], [9.553, 6.292, 6.147], [6.739, 4.906, 8.547], [4.602, 10.347, 6.183], [10.162, 10.208, 6.615], [0.714, 2.523, 7.926], [4.682, 3.587, 5.301], [3.867, 2.398, 7.644], [10.22, 0.761, 12.536], [2.21, 1.694, 12.237], [0.279, 1.008, 5.818], [9.032, 2.401, 9.5], [8.493, 8.663, 9.446], [3.622, 2.554, 6.024], [1.545, 7.724, 10.176], [4.713, 1.0, 11.911], [9.518, 9.856, 12.124], [6.201, 0.14, 6.35], [4.479, 6.776, 9.017], [1.757, 8.42, 11.649], [0.683, 1.212, 10.232], [4.22, 1.172, 8.67], [3.149, 1.179, 9.846], [7.399, 4.626, 5.413], [4.439, 8.884, 5.476], [8.222, 4.952, 7.86], [5.248, 6.187, 5.379], [5.648, 1.026, 9.416], [1.017, 6.368, 7.855], [5.783, 4.693, 5.797], [9.318, 7.638, 8.483], [9.846, 5.847, 12.094], [0.553, 4.766, 11.86], [2.681, 9.722, 11.534], [3.203, 0.748, 11.402], [9.317, 2.838, 14.294], [8.778, 4.847, 6.314], [6.27, 9.614, 11.298], [7.301, 9.563, 6.853], [8.658, 9.953, 6.074], [0.101, 3.238, 11.795], [2.155, 7.44, 12.839], [10.303, 7.266, 7.239], [7.277, 1.608, 11.285], [10.142, 0.188, 8.169], [4.367, 7.405, 7.544], [7.839, 2.938, 10.511], [7.586, 9.566, 8.456], [0.325, 8.695, 6.585], [10.347, 1.604, 8.937], [0.586, 2.57, 6.31], [8.003, 4.09, 11.632], [6.732, 8.081, 6.45], [9.157, 9.668, 10.541], [4.713, 7.939, 10.143], [8.815, 9.559, 21.327], [5.316, 6.837, 21.526], [1.817, 8.311, 22.912], [5.93, 8.249, 17.577], [3.558, 1.915, 23.336], [0.063, 0.474, 21.806], [5.309, 4.307, 21.33], [0.063, 5.723, 21.813], [8.756, 5.16, 17.525], [5.318, 8.31, 22.917], [3.57, 5.581, 19.458], [3.484, 3.058, 19.593], [7.064, 0.473, 21.813], [3.559, 8.364, 19.184], [7.062, 1.912, 23.341], [2.575, 3.279, 17.256], [0.066, 9.606, 23.279], [1.814, 6.836, 21.524], [5.736, 5.482, 17.395], [9.075, 4.104, 19.242], [1.812, 1.587, 21.52], [1.317, 8.348, 17.781], [8.81, 3.059, 22.917], [1.938, 9.61, 19.211], [3.594, 0.334, 19.713], [3.256, 10.09, 15.513], [6.971, 1.184, 17.401], [0.324, 8.155, 15.375], [1.81, 3.058, 22.914], [7.069, 9.606, 23.29], [1.583, 5.635, 17.415], [8.744, 10.486, 17.62], [3.565, 7.166, 23.336], [5.526, 2.616, 18.171], [8.455, 2.334, 18.532], [5.199, 4.338, 19.134], [10.271, 1.379, 17.875], [4.891, 9.25, 15.966], [0.062, 1.912, 23.337], [3.564, 5.723, 21.811], [8.815, 6.837, 21.525], [3.62, 1.725, 18.122], [1.848, 4.291, 19.058], [8.813, 1.59, 21.524], [7.807, 8.71, 14.86], [5.979, 7.937, 14.714], [3.568, 9.609, 23.288], [0.067, 7.164, 23.34], [6.782, 10.272, 15.779], [8.64, 9.393, 19.308], [5.321, 9.557, 21.331], [5.314, 1.586, 21.527], [7.096, 5.208, 19.628], [8.817, 8.31, 22.914], [7.063, 5.722, 21.814], [0.126, 5.392, 19.705], [7.02, 8.086, 19.722], [3.563, 0.473, 21.81], [7.053, 4.355, 23.291], [1.82, 9.558, 21.327], [0.341, 2.904, 19.165], [5.31, 3.061, 22.916], [6.963, 0.198, 19.572], [10.483, 10.479, 19.633], [5.344, 9.298, 19.237], [8.804, 4.309, 21.333], [7.068, 7.163, 23.342], [1.81, 4.308, 21.33], [7.319, 6.819, 18.108], [0.056, 4.355, 23.287], [3.559, 4.358, 23.288], [9.268, 7.638, 18.642], [10.285, 3.021, 16.552], [0.008, 5.54, 15.358], [0.224, 8.736, 12.284], [0.335, 6.891, 13.712], [8.371, 9.678, 13.206], [8.73, 7.191, 13.752], [8.454, 4.07, 15.622], [3.917, 7.391, 16.225], [3.004, 6.992, 17.92], [1.375, 5.041, 13.236], [5.191, 6.05, 15.465], [1.793, 0.616, 17.847], [7.752, 5.809, 12.635], [3.714, 4.876, 15.064], [7.277, 2.66, 16.156], [5.027, 0.172, 17.612], [7.06, 5.144, 14.495], [10.387, 6.959, 16.986], [1.435, 9.729, 15.938], [1.867, 4.349, 15.526], [0.022, 0.663, 15.776], [8.292, 7.45, 16.383]]}, "run_times": ["melt and quench of 2 cells with the learned potential PET-MAD, 64 runs (166 atoms): 2,265 to 5,915 s each on 4 vCPUs (AMD EPYC, Intel Xeon).", "r²SCAN relaxation, 128 runs (166 atoms): 116 to 1,186 s each on 16 vCPUs (AMD EPYC, Intel Xeon).", "HSE06 single point, 4 runs (166 atoms): 663 to 795 s each on 16 vCPUs (AMD EPYC, Intel Xeon)."]}